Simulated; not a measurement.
{"formula": "HfO2", "space_group": "Pca2_1", "property": "point defect", "of": {"defect": "K on Hf's site"}, "method": {"name": "DD-RSH-CAM supercell at one k-point, with the atoms relaxed from where r²SCAN left them after a search in PBEsol, and corrected for its size, with r²SCAN's changes of energy in a larger supercell of 192 atoms", "program": "VASP 6.6.1, with our DFT code for the band gap and the permittivities, and pydefect 0.10.1 for the correction", "known_error": "This sort of defect wasn't checked systematically, but donors' levels deeper than 0.1 eV were 0.4 eV from measured ones on average, and anion vacancies' 0.2 eV; those tests had no larger supercell and no relaxation in the hybrid. This method failed a later check on impurities of many sorts, though it would have passed without the cases in Ge. It missed 6 of 24 measured levels, and we allowed at most a fifth. With each missed one put at a band edge, it was off by 19% of the gap on average, and a guess of mid-gap by 28%. That leaves out 82 more, which it hadn't settled or hadn't been run for. Of the 17 in hosts other than Ge it missed 3, and was off by 14%, against that guess's 25%."}, "notes": ["Charges from +3 to −3 were calculated, in a supercell of 96 atoms whose images lie 10.5 Å apart. There, at one mean-value k-point, away from Γ, VASP relaxed 81 defect structures with PBEsol, and then, with r²SCAN, the best at each charge that the defect held. A relaxation stops, often at its first step in the second functional, once it is predicted to gain under 4 meV more in the first or 8 meV in the second, and that gain is counted. One that runs out of steps may have up to 50 meV left. The size correction (after Kumagai and Oba) uses a static permittivity of 19 to 24 by axis.", "This K has no valence electron left to give once the defect's charge is −3, so at −1 and +3 the further holes are on the host's atoms. Only the nearest neighbours are listed, so longer bonds may be left out.", "The remaining notes are on the crystal's structure and ground state.", "The gap in r²SCAN is typically 20 to 30% too narrow, by our tests."], "caution": "Some of these results are doubtful; see the notes after them.", "values": {"host_band_gap_eV": 7.19, "stable_charges": [3, 0, -1, -3], "further_charges_may_be_stable": true, "transition_levels": [{"charges": "+3/0", "above_valence_band_eV": 1.24, "below_conduction_band_eV": 5.95}, {"charges": "0/-1", "above_valence_band_eV": 1.86, "below_conduction_band_eV": 5.33}, {"charges": "-1/-3", "above_valence_band_eV": 2.45, "below_conduction_band_eV": 4.74}]}, "structure": {"cell": {"a": 5.247, "b": 5.031, "c": 5.06}, "sites": [["Hf", "4a", 0.0325, 0.233, 0], ["O", "4a", 0.133, 0.43, 0.3602], ["O", "4a", 0.2321, 0.9611, 0.7499]], "relaxed_in": "r²SCAN", "starting_structure": "a calculated one from the Materials Project"}, "ground_state": {"method": "r²SCAN", "program": "our DFT code", "energy_above_hull_meV_per_atom": 20, "magnetic_order": "none"}, "notes_on_the_results": {"notes": ["VASP then relaxed the perfect cell and eight of the defect's structures in DD-RSH-CAM, on the same lattice. The perfect cell's atoms moved by up to 0.05 Å, which gained 0.15 eV, and the defect's structures were given the same moves beforehand. The valence-band top is the perfect cell's highest level, moved by r²SCAN's step from its k-point to the true top. The gap of 7.19 eV is DD-RSH-CAM's by our DFT code on r²SCAN's structure, plus the 0.07 eV by which relaxing widened it at the cell's k-point. These values leave out spin–orbit coupling, which narrows the ground state's gap by 0.05 eV. DD-RSH-CAM's share of exact exchange falls from 100% at short range to 21% at long range, which is the inverse of the crystal's electronic permittivity, and is half way between at 0.3 Å. Where a band edge is made of d levels whose shell isn't full, DD-RSH-CAM's gap can be far too wide: by 1 to 3 eV in the monoxides from MnO to NiO (Liu et al., 2020, J. Phys.: Condens. Matter 32, 015502). In our tests it is 0.7 eV too wide in TiO₂, whose shell is empty, and in LiCoO₂, whose cobalt has no moment, it is 6.5 eV where HSE06 gives 4.2.", "With r²SCAN, VASP also relaxed the states that are stable or nearly so in a larger supercell, of 192 atoms whose images lie 14.3 Å apart, and corrected them likewise. That changed their energies by +0.57 eV at +3, +0.15 eV at +1, −0.04 eV at −1, −0.04 eV at −2 and −0.11 eV at −3. DD-RSH-CAM wasn't run in that cell, and its energies at those charges are given the same changes.", "As the Fermi level rises through the gap, the defect's charge goes from +3 to 0, then −1, then −3. (+3/0) lies 1.24 eV above the valence-band top and 5.95 eV below the conduction-band bottom. It takes more than one electron at once (negative U), and there the charge +2 lies 0.14 eV higher and +1 lies 0.33 eV higher. (0/−1) lies 1.86 eV above the valence-band top and 5.33 eV below the conduction-band bottom. (−1/−3) lies 2.45 eV above the valence-band top and 4.74 eV below the conduction-band bottom. It takes more than one electron at once, but there the charge −2 lies 0.07 eV higher, so near that a negative U isn't shown.", "Counting from the valence-band top, the study from r²SCAN's energies, in HSE06's gap of 6.1 eV, has (+3/−1) unsettled at 0.58 eV; (−1/−2) unsettled at 1.35 eV; (−2/−3) at 1.78 eV. That puts (−2/−3) 4.30 eV below HSE06's conduction-band bottom. That study's energy at a charge of −2 isn't plain r²SCAN's, whose self-interaction tends to spread a carrier. The trapped hole's energy is taken from its orbital, as calculated in the same structure without that carrier. Not all of that study's levels are settled.", "At a charge of −3, it has 7 O at 2.31 to 2.55 Å, where Hf had 7 O at 2.03 to 2.29 Å. At a charge of −1, it has 8 O at 2.45 to 2.84 Å, where Hf had 7 O at 2.03 to 2.29 Å, and lies 0.5 Å off the site, and one O atom has moved 1.2 Å away from the defect's site, and two O have formed a bond of 1.44 Å. At a charge of 0, with one unpaired electron and 63% of the atoms' spin on one O, it has 8 O at 2.43 to 2.76 Å, where Hf had 7 O at 2.03 to 2.29 Å, and lies 0.5 Å off the site, and one O atom has moved 1.2 Å away from the defect's site, and two O have formed a bond of 1.45 Å. At a charge of +3, it has 8 O at 2.43 to 2.89 Å, where Hf had 7 O at 2.03 to 2.29 Å, and lies 0.6 Å off the site, and 4 O atoms have moved 0.8 to 1.1 Å off their sites, and two O have formed a bond of 1.45 Å.", "At a charge of +1 it can rearrange, but the best such structure that was found misses being stable by 0.33 eV where it comes nearest: it has 8 O at 2.37 to 2.81 Å, where Hf had 7 O at 2.03 to 2.29 Å, and lies 0.4 Å off the site, and one O atom has moved 1.6 Å off its site, and two O have formed a bond of 1.40 Å.", "The defect's own relaxation in DD-RSH-CAM gained 0.22 eV at +3, 0.27 eV at +2, 0.41 eV at +1, 0.15 eV at 0, 0.11 eV at −1, 0.07 eV at −2 and 0.05 eV at −3. With self-interaction taken out, the study in r²SCAN traps a hole 1.78 eV from the valence-band top, at a charge of −2. Methods can differ by half an eV or more on such a carrier, even on one structure.", "The following capture's numbers are only for information, and aren't settled, since one of its two states isn't counted as stable. At a charge of −1 the defect can capture an electron from the conduction-band bottom, which frees 4.67 eV. Its luminescence isn't settled, since a carrier has a wide orbital, which in so small a cell gains too much by exchange with itself, so these numbers are only for information. The atoms then move, by 8.0 amu^½ Å in mass-weighted distance, and give 4.23 eV to phonons, so the emission peaks at 0.44 eV. Of that relaxation, 0.21 eV is the correction for the cell's size, mostly for the ions' polarisation beyond it. The motion and its forces are only those within the cell. By the forces that set off that motion, the phonons' mean energy is 67 meV, and so the Huang–Rhys factor is 63. That makes the band 1.25 eV wide at half its height in the cold, and 1.35 eV at 300 K. The two states' parabolas cross 0.01 eV up, which is the classical barrier to capture without light. Any error in DD-RSH-CAM's gap passes into these energies. This capture is at the level (−1/−2), 2.52 eV above the valence-band top and 4.67 eV below the conduction-band bottom. That isn't among the levels above, since the state at a charge of −2 misses being stable by 0.07 eV where it comes nearest. In that state, with one unpaired electron and 61% of the atoms' spin on one O, it has 7 O at 2.34 to 2.56 Å, where Hf had 7 O at 2.03 to 2.29 Å.", "At a charge of +1 and −1 at least one starting structure didn't settle, or rearranged the whole cell, and is left out.", "The larger supercell lowers the level (+3/0) by 0.19 eV, or 3% of the gap. That move may be false, since the charge 0 wasn't run there and got no change.", "This defect has no settled list of stable charges in r²SCAN or HSE06, so the functionals aren't compared on those, or on whether it has donor or acceptor levels. The one level that can be compared is (−1/−3): HSE06 and DD-RSH-CAM put it 28% and 34% of the way up their gaps, and differ by 6% of the gap. Levels that aren't settled in r²SCAN or HSE06 are left out of this comparison, and the functionals may differ more on those. These results aren't independent: each hybrid starts from r²SCAN's structures and spins and tries no other charge, and r²SCAN takes HSE06's band edges.", "Across a series of dopants on Hf's site in this crystal, r²SCAN, HSE06 and DD-RSH-CAM mostly agree on the trend of the levels that all three give as values. Among 10 dopants, 29 pairs of those levels have the same charges and lie at least 5% of the gap apart in some functional, and all three put 26 of these pairs in the same order. That leaves out any level that one of them doesn't settle, on which they may agree less. On whether a dopant can turn positive, negative, both or neither anywhere in the gap, they agree for 10 of the 10 whose stable charges all three give.", "The remaining notes are on the crystal's structure and ground state.", "The crystal lies 20 meV per atom above another structure of this formula, a measured one (COD 1528988) in space group P2_1/c."]}, "run_times": {"this_property": ["Our DFT code, r²SCAN DFPT permittivity and Born charges with their ground state (12 atoms, 96 k-points, further k-points of its own for the field's response): 10 s on 16 vCPUs (AMD EPYC).", "Our DFT code, RPA@r²SCAN dielectric matrix at one q-point with its ground state (12 atoms, 4 k-points, 1,199 empty bands, 150 eV screening cutoff): 20 s on 16 vCPUs (AMD EPYC).", "Our DFT code, DD-RSH-CAM single point (12 atoms, 36 k-points): 30 s on 16 vCPUs (AMD EPYC).", "Our DFT code, DD-RSH-CAM's screened stand-in single point with band energies (12 atoms, 36 k-points, bands at 10 k-points): 87 s on 16 vCPUs (AMD EPYC).", "Our DFT code, r²SCAN single point (12 atoms, 96 k-points): 13 s on 4 vCPUs (AMD EPYC).", "Our DFT code, HSE06 single point with band energies (12 atoms, 36 k-points, bands at 10 k-points): 60 s on 16 vCPUs (AMD EPYC).", "Our DFT code, r²SCAN single point with band energies (12 atoms, 128 k-points, bands at 4 k-points): 17 s on 4 vCPUs (AMD EPYC).", "Our DFT code, r²SCAN DFPT Γ-point phonons, permittivity and Born charges with their ground state (12 atoms, 96 k-points, further k-points of its own for the field's response): 32 s on 16 vCPUs (AMD EPYC).", "pydefect, finite-size charge corrections, 102 runs: 2 to 4 s each on 4 vCPUs, summing to 4.2 min.", "Its runs, timed or not, include those on the perfect crystal, and the semilocal search for the defect's structures."]}}